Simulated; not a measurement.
{"series": "A metal's adatom takes a ligand from the terrace and desorbs (the element that it takes: F; the atoms of that element that it already has: 0; its other ligands, which are O atoms: 0; the atoms of that element on the cell's terrace: 1)", "what_changes": "the metal and its face", "about": "These values are gathered from the members' own records, and the series may have further members that aren't given here. A pair of members is compared in the methods that have both. The methods disagree on it if two put it in opposite orders, each by more than any stated margin, and it's otherwise too close to tell if one is within that margin. Signs are counted likewise. A percentage is null where the mean size is within the margin. Agreement between methods doesn't show that they're right.", "quantities": [{"quantity": "the barrier to the ligand's uptake, from the lowest earlier minimum, in eV", "methods_and_checks": [{"for": ["Al on Al(111)", "Al on NiAl(110)", "Au on Au(111)", "Cu on Cu(100)", "Cu on Cu(111)", "Ir on Ir(111)", "Mo on Mo(110)", "Nb on Nb(110)", "Ni on NiAl(110)", "Pt on Pt(111)", "Re on Re(0001)", "Ru on Ru(0001)", "Ru on RuAl(110)", "Ta on Ta(110)", "W on W(110)"], "about": "Plane-wave PAW DFT on slabs in the DFT code, with no zero-point terms. A learned potential proposed the structures, r²SCAN+rVV10 converged them, and any other method is a single point on those. This sort of step hasn't been checked against measurements. In a related check of 14 measured bonds of H, O, Cl and I atoms to metals, r²SCAN+rVV10 overbound by a mean 12% (28% in the four with a halogen), where RPBE erred by 5%. RPBE has no dispersion term, so can put a state that dispersion binds, as it does a large adsorbed molecule, far too high. The methods' agreement is therefore also counted without it. Each member's path starts from just one arrangement. So a difference of several tenths of an eV, or as much as a barrier itself, may only reflect the side from which the ligand comes, or a missed path."}, {"for": ["Co on Co(0001)", "Ni on Ni(111)", "Pd on Pd(111)", "Rh on Rh(111)", "Ru on Ru(10-10)", "Ti on Ti(0001)"], "about": "Plane-wave PAW DFT on slabs in the DFT code, with no zero-point terms. A learned potential proposed the structures, r²SCAN+rVV10 converged them, and any other method is a single point on those. This sort of step hasn't been checked against measurements. In a related check of 14 measured bonds of H, O, Cl and I atoms to metals, r²SCAN+rVV10 overbound by a mean 12% (28% in the four with a halogen), where RPBE erred by 5%. The methods' agreement is therefore also counted without them. Each member's path starts from just one arrangement. So a difference of several tenths of an eV, or as much as a barrier itself, may only reflect the side from which the ligand comes, or a missed path."}], "members": [{"member": "Al on Al(111)", "note": "The barrier counts from before a move of 1.7 Å to the path's start, whose own saddle wasn't located. Its path ends 0.36 eV above the lowest adsorbed product found. ", "r²SCAN+rVV10": 0.05, "rev-vdW-DF2": 0.01, "RPBE": 0.03}, {"member": "Al on NiAl(110)", "note": "Its own record lists a doubt.", "r²SCAN+rVV10": 0.08, "rev-vdW-DF2": 0.03, "RPBE": 0.04}, {"member": "Au on Au(111)", "note": "Its own record lists a doubt. Its saddle is very loose, or another motion's. The barrier's saddle is that of the approach across the terrace, with the new bond's atoms still 3.6 Å apart. Its path ends 0.16 eV above the lowest adsorbed product found. The new bond forms over another saddle than the barrier's, which r²SCAN+rVV10 puts at +0.06 eV from the surface before the step.", "r²SCAN+rVV10": 0.08, "rev-vdW-DF2": 0.09, "RPBE": 0.09}, {"member": "Co on Co(0001)", "note": "Its own record lists a doubt. The barrier counts from before a move of 4.3 Å to the path's start, whose own saddle wasn't located. Its path ends 0.32 eV above the lowest adsorbed product found.", "r²SCAN+rVV10": 0.33, "rev-vdW-DF2": 0.36, "RPBE": 0.33}, {"member": "Cu on Cu(100)", "note": "The barrier counts from before a move of 1.9 Å to the path's start, whose own saddle wasn't located. ", "r²SCAN+rVV10": 0.21, "rev-vdW-DF2": 0.22, "RPBE": 0.21}, {"member": "Cu on Cu(111)", "r²SCAN+rVV10": 0.16, "rev-vdW-DF2": 0.13, "RPBE": 0.1}, {"member": "Ir on Ir(111)", "note": "Its own record lists a doubt. The barrier's saddle is that of the approach across the terrace, with the new bond's atoms still 3.6 Å apart. Its path ends 1.25 eV above the lowest adsorbed product found.", "r²SCAN+rVV10": 0.27, "rev-vdW-DF2": 0.29, "RPBE": 0.37}, {"member": "Mo on Mo(110)", "note": "Its own record lists a doubt. Its path ends 0.31 eV above the lowest adsorbed product found.", "r²SCAN+rVV10": 0.51, "rev-vdW-DF2": 0.41, "RPBE": 0.31}, {"member": "Nb on Nb(110)", "note": "Its own record lists a doubt. The barrier counts from before a move of 3.3 Å to the path's start, whose own saddle wasn't located. Its path ends 0.18 eV above the lowest adsorbed product found. ", "r²SCAN+rVV10": 0.52, "rev-vdW-DF2": 0.48, "RPBE": 0.51}, {"member": "Ni on Ni(111)", "note": "Its own record lists a doubt. The barrier counts from before a move of 2.8 Å to the path's start, whose own saddle wasn't located. ", "r²SCAN+rVV10": 0.23, "rev-vdW-DF2": 0.26, "RPBE": 0.26}, {"member": "Ni on NiAl(110)", "note": "Its own record lists a doubt. Its path ends 0.17 eV above the lowest adsorbed product found.", "r²SCAN+rVV10": 0.07, "rev-vdW-DF2": 0.16, "RPBE": 0.13}, {"member": "Pd on Pd(111)", "note": "Its own record lists a doubt. The barrier counts from before a move of 1.5 Å to the path's start, whose own saddle wasn't located. ", "r²SCAN+rVV10": 0.12, "rev-vdW-DF2": 0.05, "RPBE": 0.03}, {"member": "Pt on Pt(111)", "note": "Its own record lists a doubt. Its saddle is very loose, or another motion's. The barrier's saddle is that of the approach across the terrace, with the new bond's atoms still 3.4 Å apart.", "r²SCAN+rVV10": 0.22, "rev-vdW-DF2": 0.24, "RPBE": 0.35}, {"member": "Re on Re(0001)", "note": "Its own record lists a doubt. The barrier counts from before a move of 1.8 Å to the path's start, whose own saddle wasn't located.", "r²SCAN+rVV10": 0.44, "rev-vdW-DF2": 0.3, "RPBE": 0.2}, {"member": "Rh on Rh(111)", "note": "Its own record lists a doubt. The barrier's saddle is that of the approach across the terrace, with the new bond's atoms still 3.4 Å apart. Its path ends 0.39 eV above the lowest adsorbed product found.", "r²SCAN+rVV10": 0.16, "rev-vdW-DF2": 0.11, "RPBE": 0.02}, {"member": "Ru on Ru(0001)", "note": "Its own record lists a doubt. The barrier's saddle is that of the approach across the terrace, with the new bond's atoms still 3.5 Å apart. Its path ends 0.83 eV above the lowest adsorbed product found.", "r²SCAN+rVV10": 0.2, "rev-vdW-DF2": 0.16, "RPBE": 0.08}, {"member": "Ru on Ru(10-10)", "note": "Its own record lists a doubt. The barrier's saddle is that of the approach across the terrace, with the new bond's atoms still 3.1 Å apart. Its path ends 0.35 eV above the lowest adsorbed product found.", "r²SCAN+rVV10": 0.21, "rev-vdW-DF2": 0.18, "RPBE": 0.12}, {"member": "Ru on RuAl(110)", "note": "Its own record lists a doubt.", "r²SCAN+rVV10": 0.34, "rev-vdW-DF2": 0.17, "RPBE": 0.09}, {"member": "Ta on Ta(110)", "note": "Its own record lists a doubt. The barrier counts from before a move of 2.8 Å to the path's start, whose own saddle wasn't located. ", "r²SCAN+rVV10": 0.79, "rev-vdW-DF2": 0.73, "RPBE": 0.75}, {"member": "Ti on Ti(0001)", "note": "Its own record lists a doubt. The barrier counts from before a move of 2.9 Å to the path's start, whose own saddle wasn't located. ", "r²SCAN+rVV10": 0.39, "rev-vdW-DF2": 0.47, "RPBE": 0.42}, {"member": "W on W(110)", "note": "Its own record lists a doubt. The barrier's saddle is that of the approach across the terrace, with the new bond's atoms still 3.2 Å apart. The barrier counts from before a move of 2.4 Å to the path's start, whose own saddle wasn't located. Its path ends 0.76 eV above the lowest adsorbed product found. ", "r²SCAN+rVV10": 0.4, "rev-vdW-DF2": 0.33, "RPBE": 0.24}], "agreement": {"margin": 0.03, "rev-vdW-DF2 against r²SCAN+rVV10": {"on_each_member's_sign": {"agree": 19, "disagree": 0, "too_close_to_tell": 2}, "on_each_pair's_order": {"agree": 166, "disagree": 10, "too_close_to_tell": 34}, "mean_difference": -0.0286, "mean_absolute_difference_as_percent_of_the_mean_size": 20.4, "mean_absolute_difference_in_changes_between_members_as_percent_of_their_mean_size": 35.9}, "RPBE against r²SCAN+rVV10": {"on_each_member's_sign": {"agree": 18, "disagree": 0, "too_close_to_tell": 3}, "on_each_pair's_order": {"agree": 145, "disagree": 23, "too_close_to_tell": 42}, "mean_difference": -0.0524, "mean_absolute_difference_as_percent_of_the_mean_size": 31.5, "mean_absolute_difference_in_changes_between_members_as_percent_of_their_mean_size": 59.1}}}, {"quantity": "the reaction energy of the ligand's uptake, to the lowest adsorbed product found, in eV", "methods_and_checks": [{"for": ["Al on Al(111)", "Al on NiAl(110)", "Au on Au(111)", "Cu on Cu(100)", "Cu on Cu(111)", "Ir on Ir(111)", "Mo on Mo(110)", "Nb on Nb(110)", "Ni on NiAl(110)", "Pt on Pt(111)", "Re on Re(0001)", "Ru on Ru(0001)", "Ru on RuAl(110)", "Ta on Ta(110)", "W on W(110)"], "about": "Plane-wave PAW DFT on slabs in the DFT code, with no zero-point terms. A learned potential proposed the structures, r²SCAN+rVV10 converged them, and any other method is a single point on those. This sort of step hasn't been checked against measurements. In a related check of 14 measured bonds of H, O, Cl and I atoms to metals, r²SCAN+rVV10 overbound by a mean 12% (28% in the four with a halogen), where RPBE erred by 5%. RPBE has no dispersion term, so can put a state that dispersion binds, as it does a large adsorbed molecule, far too high. The methods' agreement is therefore also counted without it."}, {"for": ["Co on Co(0001)", "Ni on Ni(111)", "Pd on Pd(111)", "Rh on Rh(111)", "Ru on Ru(10-10)", "Ti on Ti(0001)"], "about": "Plane-wave PAW DFT on slabs in the DFT code, with no zero-point terms. A learned potential proposed the structures, r²SCAN+rVV10 converged them, and any other method is a single point on those. This sort of step hasn't been checked against measurements. In a related check of 14 measured bonds of H, O, Cl and I atoms to metals, r²SCAN+rVV10 overbound by a mean 12% (28% in the four with a halogen), where RPBE erred by 5%. The methods' agreement is therefore also counted without them."}], "members": [{"member": "Al on Al(111)", "r²SCAN+rVV10": -0.57, "rev-vdW-DF2": -0.44, "RPBE": -0.6}, {"member": "Al on NiAl(110)", "note": "Its own record lists a doubt.", "r²SCAN+rVV10": -1.51, "rev-vdW-DF2": -1.28, "RPBE": -1.45}, {"member": "Au on Au(111)", "note": "Its own record lists a doubt.", "r²SCAN+rVV10": -0.25, "rev-vdW-DF2": -0.38, "RPBE": -0.66}, {"member": "Co on Co(0001)", "note": "Its own record lists a doubt.", "r²SCAN+rVV10": -0.25, "rev-vdW-DF2": -0.3, "RPBE": -0.61}, {"member": "Cu on Cu(100)", "r²SCAN+rVV10": 0.06, "rev-vdW-DF2": 0.06, "RPBE": 0.02}, {"member": "Cu on Cu(111)", "r²SCAN+rVV10": -0.02, "rev-vdW-DF2": -0.06, "RPBE": -0.15}, {"member": "Ir on Ir(111)", "note": "Its own record lists a doubt.", "r²SCAN+rVV10": -1.46, "rev-vdW-DF2": -1.42, "RPBE": -1.54}, {"member": "Mo on Mo(110)", "note": "Its own record lists a doubt.", "r²SCAN+rVV10": -0.12, "rev-vdW-DF2": -0.17, "RPBE": -0.42}, {"member": "Nb on Nb(110)", "note": "Its own record lists a doubt.", "r²SCAN+rVV10": 0.3, "rev-vdW-DF2": 0.14, "RPBE": 0.05}, {"member": "Ni on Ni(111)", "note": "Its own record lists a doubt.", "r²SCAN+rVV10": -0.12, "rev-vdW-DF2": -0.16, "RPBE": -0.26}, {"member": "Ni on NiAl(110)", "note": "Its own record lists a doubt.", "r²SCAN+rVV10": -0.23, "rev-vdW-DF2": -0.09, "RPBE": 0.01}, {"member": "Pd on Pd(111)", "note": "Its own record lists a doubt.", "r²SCAN+rVV10": -0.09, "rev-vdW-DF2": -0.21, "RPBE": -0.28}, {"member": "Pt on Pt(111)", "note": "Its own record lists a doubt.", "r²SCAN+rVV10": -0.89, "rev-vdW-DF2": -0.97, "RPBE": -1.09}, {"member": "Re on Re(0001)", "note": "Its own record lists a doubt.", "r²SCAN+rVV10": -0.98, "rev-vdW-DF2": -1.04, "RPBE": -1.33}, {"member": "Rh on Rh(111)", "note": "Its own record lists a doubt.", "r²SCAN+rVV10": -0.5, "rev-vdW-DF2": -0.64, "RPBE": -0.81}, {"member": "Ru on Ru(0001)", "note": "Its own record lists a doubt.", "r²SCAN+rVV10": -0.71, "rev-vdW-DF2": -0.76, "RPBE": -0.98}, {"member": "Ru on Ru(10-10)", "note": "Its own record lists a doubt.", "r²SCAN+rVV10": -0.3, "rev-vdW-DF2": -0.38, "RPBE": -0.49}, {"member": "Ru on RuAl(110)", "note": "Its own record lists a doubt.", "r²SCAN+rVV10": -0.18, "rev-vdW-DF2": -0.33, "RPBE": -0.54}, {"member": "Ta on Ta(110)", "note": "Its own record lists a doubt.", "r²SCAN+rVV10": 0.16, "rev-vdW-DF2": 0.03, "RPBE": -0.1}, {"member": "Ti on Ti(0001)", "note": "Its own record lists a doubt.", "r²SCAN+rVV10": 0.32, "rev-vdW-DF2": 0.29, "RPBE": 0.26}, {"member": "W on W(110)", "note": "Its own record lists a doubt.", "r²SCAN+rVV10": -0.67, "rev-vdW-DF2": -0.63, "RPBE": -0.89}], "agreement": {"margin": 0.03, "rev-vdW-DF2 against r²SCAN+rVV10": {"on_each_member's_sign": {"agree": 19, "disagree": 0, "too_close_to_tell": 2}, "on_each_pair's_order": {"agree": 192, "disagree": 6, "too_close_to_tell": 12}, "mean_difference": -0.0348, "mean_absolute_difference_as_percent_of_the_mean_size": 19.5, "mean_absolute_difference_in_changes_between_members_as_percent_of_their_mean_size": 19.7}, "RPBE against r²SCAN+rVV10": {"on_each_member's_sign": {"agree": 17, "disagree": 1, "too_close_to_tell": 3}, "on_each_pair's_order": {"agree": 187, "disagree": 13, "too_close_to_tell": 10}, "mean_difference": -0.183, "mean_absolute_difference_as_percent_of_the_mean_size": 45.9, "mean_absolute_difference_in_changes_between_members_as_percent_of_their_mean_size": 31.2}}}, {"quantity": "the desorption energy of the lowest adsorbed product found, in eV", "methods_and_checks": [{"for": ["Al on Al(111)", "Al on NiAl(110)", "Au on Au(111)", "Cu on Cu(100)", "Cu on Cu(111)", "Ir on Ir(111)", "Mo on Mo(110)", "Nb on Nb(110)", "Ni on NiAl(110)", "Pt on Pt(111)", "Re on Re(0001)", "Ru on Ru(0001)", "Ru on RuAl(110)", "Ta on Ta(110)", "W on W(110)"], "about": "Plane-wave PAW DFT on slabs in the DFT code, with no zero-point terms. A learned potential proposed the structures, r²SCAN+rVV10 converged them, and any other method is a single point on those. This sort of step hasn't been checked against measurements. In a related check of 14 measured bonds of H, O, Cl and I atoms to metals, r²SCAN+rVV10 overbound by a mean 12% (28% in the four with a halogen), where RPBE erred by 5%. RPBE has no dispersion term, so can put a state that dispersion binds, as it does a large adsorbed molecule, far too high. The methods' agreement is therefore also counted without it."}, {"for": ["Co on Co(0001)", "Ni on Ni(111)", "Pd on Pd(111)", "Rh on Rh(111)", "Ru on Ru(10-10)", "Ti on Ti(0001)"], "about": "Plane-wave PAW DFT on slabs in the DFT code, with no zero-point terms. A learned potential proposed the structures, r²SCAN+rVV10 converged them, and any other method is a single point on those. This sort of step hasn't been checked against measurements. In a related check of 14 measured bonds of H, O, Cl and I atoms to metals, r²SCAN+rVV10 overbound by a mean 12% (28% in the four with a halogen), where RPBE erred by 5%. The methods' agreement is therefore also counted without them."}], "members": [{"member": "Al on Al(111)", "r²SCAN+rVV10": 1.57, "rev-vdW-DF2": 1.2, "RPBE": 1.03}, {"member": "Al on NiAl(110)", "note": "Its own record lists a doubt.", "r²SCAN+rVV10": 2.71, "rev-vdW-DF2": 2.14, "RPBE": 1.87}, {"member": "Au on Au(111)", "note": "Its own record lists a doubt.", "r²SCAN+rVV10": 2.97, "rev-vdW-DF2": 2.57, "RPBE": 1.82}, {"member": "Co on Co(0001)", "note": "Its own record lists a doubt.", "r²SCAN+rVV10": 4.03, "rev-vdW-DF2": 3.88, "RPBE": 3.26}, {"member": "Cu on Cu(100)", "r²SCAN+rVV10": 3.27, "rev-vdW-DF2": 2.68, "RPBE": 2.01}, {"member": "Cu on Cu(111)", "r²SCAN+rVV10": 2.9, "rev-vdW-DF2": 2.37, "RPBE": 1.71}, {"member": "Ir on Ir(111)", "note": "Its own record lists a doubt.", "r²SCAN+rVV10": 6.2, "rev-vdW-DF2": 6.25, "RPBE": 5.26}, {"member": "Mo on Mo(110)", "note": "Its own record lists a doubt.", "r²SCAN+rVV10": 5.16, "rev-vdW-DF2": 5.72, "RPBE": 4.77}, {"member": "Nb on Nb(110)", "note": "Its own record lists a doubt.", "r²SCAN+rVV10": 5.07, "rev-vdW-DF2": 5.33, "RPBE": 4.36}, {"member": "Ni on Ni(111)", "note": "Its own record lists a doubt.", "r²SCAN+rVV10": 3.56, "rev-vdW-DF2": 3.16, "RPBE": 2.43}, {"member": "Ni on NiAl(110)", "note": "Its own record lists a doubt.", "r²SCAN+rVV10": 4.07, "rev-vdW-DF2": 4.11, "RPBE": 3.26}, {"member": "Pd on Pd(111)", "note": "Its own record lists a doubt.", "r²SCAN+rVV10": 3.02, "rev-vdW-DF2": 2.74, "RPBE": 1.77}, {"member": "Pt on Pt(111)", "note": "Its own record lists a doubt.", "r²SCAN+rVV10": 4.94, "rev-vdW-DF2": 4.67, "RPBE": 3.81}, {"member": "Re on Re(0001)", "note": "Its own record lists a doubt.", "r²SCAN+rVV10": 7.14, "rev-vdW-DF2": 7.38, "RPBE": 6.44}, {"member": "Rh on Rh(111)", "note": "Its own record lists a doubt.", "r²SCAN+rVV10": 4.3, "rev-vdW-DF2": 4.46, "RPBE": 3.48}, {"member": "Ru on Ru(0001)", "note": "Its own record lists a doubt.", "r²SCAN+rVV10": 5.82, "rev-vdW-DF2": 6.1, "RPBE": 5.04}, {"member": "Ru on Ru(10-10)", "note": "Its own record lists a doubt.", "r²SCAN+rVV10": 6.24, "rev-vdW-DF2": 6.65, "RPBE": 5.6}, {"member": "Ru on RuAl(110)", "note": "Its own record lists a doubt.", "r²SCAN+rVV10": 5.61, "rev-vdW-DF2": 5.9, "RPBE": 4.87}, {"member": "Ta on Ta(110)", "note": "Its own record lists a doubt.", "r²SCAN+rVV10": 6.3, "rev-vdW-DF2": 6.0, "RPBE": 5.23}, {"member": "Ti on Ti(0001)", "note": "Its own record lists a doubt.", "r²SCAN+rVV10": 4.15, "rev-vdW-DF2": 4.5, "RPBE": 3.65}, {"member": "W on W(110)", "note": "Its own record lists a doubt.", "r²SCAN+rVV10": 7.23, "rev-vdW-DF2": 7.46, "RPBE": 6.53}], "agreement": {"margin": 0.03, "all methods but RPBE": {"on_each_member's_sign": {"agree": 21, "disagree": 0}, "on_each_pair's_order": {"agree": 205, "disagree": 5}}, "all methods": {"on_each_member's_sign": {"agree": 21, "disagree": 0}, "on_each_pair's_order": {"agree": 200, "disagree": 9, "too_close_to_tell": 1}}, "rev-vdW-DF2 against r²SCAN+rVV10": {"on_each_member's_sign": {"agree": 21, "disagree": 0}, "on_each_pair's_order": {"agree": 205, "disagree": 5}, "mean_difference": -0.0471, "mean_absolute_difference_as_percent_of_the_mean_size": 7.0, "mean_absolute_difference_in_changes_between_members_as_percent_of_their_mean_size": 22.9}, "RPBE against r²SCAN+rVV10": {"on_each_member's_sign": {"agree": 21, "disagree": 0}, "on_each_pair's_order": {"agree": 202, "disagree": 6, "too_close_to_tell": 2}, "mean_difference": -0.86, "mean_absolute_difference_as_percent_of_the_mean_size": 18.8, "mean_absolute_difference_in_changes_between_members_as_percent_of_their_mean_size": 16.2}}}, {"quantity": "the reaction energy, to the product in the gas, in eV", "methods_and_checks": [{"for": ["Al on Al(111)", "Al on NiAl(110)", "Au on Au(111)", "Cu on Cu(100)", "Cu on Cu(111)", "Ir on Ir(111)", "Mo on Mo(110)", "Nb on Nb(110)", "Ni on NiAl(110)", "Pt on Pt(111)", "Re on Re(0001)", "Ru on Ru(0001)", "Ru on RuAl(110)", "Ta on Ta(110)", "W on W(110)"], "about": "Plane-wave PAW DFT on slabs in the DFT code, with no zero-point terms. A learned potential proposed the structures, r²SCAN+rVV10 converged them, and any other method is a single point on those. This sort of step hasn't been checked against measurements. In a related check of 14 measured bonds of H, O, Cl and I atoms to metals, r²SCAN+rVV10 overbound by a mean 12% (28% in the four with a halogen), where RPBE erred by 5%. RPBE has no dispersion term, so can put a state that dispersion binds, as it does a large adsorbed molecule, far too high. The methods' agreement is therefore also counted without it."}, {"for": ["Co on Co(0001)", "Ni on Ni(111)", "Pd on Pd(111)", "Rh on Rh(111)", "Ru on Ru(10-10)", "Ti on Ti(0001)"], "about": "Plane-wave PAW DFT on slabs in the DFT code, with no zero-point terms. A learned potential proposed the structures, r²SCAN+rVV10 converged them, and any other method is a single point on those. This sort of step hasn't been checked against measurements. In a related check of 14 measured bonds of H, O, Cl and I atoms to metals, r²SCAN+rVV10 overbound by a mean 12% (28% in the four with a halogen), where RPBE erred by 5%. The methods' agreement is therefore also counted without them."}], "members": [{"member": "Al on Al(111)", "r²SCAN+rVV10": 1.0, "rev-vdW-DF2": 0.77, "RPBE": 0.43}, {"member": "Al on NiAl(110)", "note": "Its own record lists a doubt.", "r²SCAN+rVV10": 1.2, "rev-vdW-DF2": 0.85, "RPBE": 0.43}, {"member": "Au on Au(111)", "note": "Its own record lists a doubt.", "r²SCAN+rVV10": 2.73, "rev-vdW-DF2": 2.19, "RPBE": 1.16}, {"member": "Co on Co(0001)", "note": "Its own record lists a doubt.", "r²SCAN+rVV10": 3.78, "rev-vdW-DF2": 3.58, "RPBE": 2.66}, {"member": "Cu on Cu(100)", "r²SCAN+rVV10": 3.33, "rev-vdW-DF2": 2.74, "RPBE": 2.03}, {"member": "Cu on Cu(111)", "r²SCAN+rVV10": 2.88, "rev-vdW-DF2": 2.31, "RPBE": 1.56}, {"member": "Ir on Ir(111)", "note": "Its own record lists a doubt.", "r²SCAN+rVV10": 4.74, "rev-vdW-DF2": 4.82, "RPBE": 3.72}, {"member": "Mo on Mo(110)", "note": "Its own record lists a doubt.", "r²SCAN+rVV10": 5.04, "rev-vdW-DF2": 5.55, "RPBE": 4.35}, {"member": "Nb on Nb(110)", "note": "Its own record lists a doubt.", "r²SCAN+rVV10": 5.36, "rev-vdW-DF2": 5.47, "RPBE": 4.41}, {"member": "Ni on Ni(111)", "note": "Its own record lists a doubt.", "r²SCAN+rVV10": 3.44, "rev-vdW-DF2": 3.0, "RPBE": 2.17}, {"member": "Ni on NiAl(110)", "note": "Its own record lists a doubt.", "r²SCAN+rVV10": 3.84, "rev-vdW-DF2": 4.02, "RPBE": 3.26}, {"member": "Pd on Pd(111)", "note": "Its own record lists a doubt.", "r²SCAN+rVV10": 2.93, "rev-vdW-DF2": 2.53, "RPBE": 1.49}, {"member": "Pt on Pt(111)", "note": "Its own record lists a doubt.", "r²SCAN+rVV10": 4.05, "rev-vdW-DF2": 3.7, "RPBE": 2.72}, {"member": "Re on Re(0001)", "note": "Its own record lists a doubt.", "r²SCAN+rVV10": 6.16, "rev-vdW-DF2": 6.33, "RPBE": 5.11}, {"member": "Rh on Rh(111)", "note": "Its own record lists a doubt.", "r²SCAN+rVV10": 3.8, "rev-vdW-DF2": 3.82, "RPBE": 2.67}, {"member": "Ru on Ru(0001)", "note": "Its own record lists a doubt.", "r²SCAN+rVV10": 5.11, "rev-vdW-DF2": 5.33, "RPBE": 4.06}, {"member": "Ru on Ru(10-10)", "note": "Its own record lists a doubt.", "r²SCAN+rVV10": 5.94, "rev-vdW-DF2": 6.27, "RPBE": 5.11}, {"member": "Ru on RuAl(110)", "note": "Its own record lists a doubt.", "r²SCAN+rVV10": 5.43, "rev-vdW-DF2": 5.57, "RPBE": 4.34}, {"member": "Ta on Ta(110)", "note": "Its own record lists a doubt.", "r²SCAN+rVV10": 6.46, "rev-vdW-DF2": 6.03, "RPBE": 5.13}, {"member": "Ti on Ti(0001)", "note": "Its own record lists a doubt.", "r²SCAN+rVV10": 4.48, "rev-vdW-DF2": 4.79, "RPBE": 3.91}, {"member": "W on W(110)", "note": "Its own record lists a doubt.", "r²SCAN+rVV10": 6.56, "rev-vdW-DF2": 6.83, "RPBE": 5.63}], "agreement": {"margin": 0.03, "all methods but RPBE": {"on_each_member's_sign": {"agree": 21, "disagree": 0}, "on_each_pair's_order": {"agree": 201, "disagree": 6, "too_close_to_tell": 3}}, "all methods": {"on_each_member's_sign": {"agree": 21, "disagree": 0}, "on_each_pair's_order": {"agree": 197, "disagree": 9, "too_close_to_tell": 4}}, "rev-vdW-DF2 against r²SCAN+rVV10": {"on_each_member's_sign": {"agree": 21, "disagree": 0}, "on_each_pair's_order": {"agree": 201, "disagree": 6, "too_close_to_tell": 3}, "mean_difference": -0.0838, "mean_absolute_difference_as_percent_of_the_mean_size": 7.3, "mean_absolute_difference_in_changes_between_members_as_percent_of_their_mean_size": 22.2}, "RPBE against r²SCAN+rVV10": {"on_each_member's_sign": {"agree": 21, "disagree": 0}, "on_each_pair's_order": {"agree": 199, "disagree": 5, "too_close_to_tell": 6}, "mean_difference": -1.04, "mean_absolute_difference_as_percent_of_the_mean_size": 24.8, "mean_absolute_difference_in_changes_between_members_as_percent_of_their_mean_size": 19.0}}}]}